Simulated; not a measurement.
{"formula": "LiBaUTe3", "space_group": "Cmcm", "property": "magnetic ground state among collinear orders", "method": {"name": "r²SCAN+rVV10", "program": "dft", "known_error": "On compounds of Ce, Yb and the actinides in our tests, it told rightly whether a magnet has a net moment or is an antiferromagnet in 29 of 41, and gave moments to 30 of 43 that have no magnetic order. Its competing phases and elements may have used any of our builds. Put on one zero, their energies agreed within 0.13 meV per atom in nine of ten, but about one magnetic run in fifty ended in another state."}, "notes": ["The moments are spins alone, and a site's is that within a sphere whose radius is about 0.4 of its atom's shortest bond.", "The values with spin–orbit coupling rest on a further run, with no atom moved and the spins started along c. All the others leave it out. A small change in an actinide's spin doesn't show that the coupling matters little.", "The polarisation is averaged over about 0.1 eV.", "A partly filled 5f shell has several states in r²SCAN, and a calculation can end in one that is up to 0.1 eV per atom above the lowest, with another gap and another ranking of the magnetic orders. In our tests, r²SCAN's volumes for metals with moments on uranium ran from 4% too small to 7% too large.", "The moments on uranium are the spins alone, without the orbital moment, which opposes the spin and is usually as large or larger. The real moments on uranium, and their order, may be quite different, and in many such metals they vanish.", "r²SCAN+rVV10 can give a metal moments that are too large, or that the real one lacks, and can choose the wrong order."], "caution": "Some of these results are doubtful; see the notes after them.", "values": {"magnetic_order": "ferromagnetic", "kind_of_order_is_decided_in_this_method": false, "net_moment_μB_per_formula_unit": 3.0, "magnetisation_T": 0.17, "site_moments_μB": {"U": 2.78}, "spin_polarisation_at_fermi_level_percent": 100, "whole_band_gap_of_the_insulating_spin_eV": 1.75, "with_spin_orbit": {"sizes_of_spin_moments_μB": {"U": 2.62}, "net_spin_moment_μB_per_formula_unit": 2.89}, "without_it_on_the_same_k_points": {"sizes_of_spin_moments_μB": {"U": 2.79}, "net_spin_moment_μB_per_formula_unit": 3.0}, "list_of_orders": [{"order": "parallel spins", "energy_meV_per_magnetic_atom": 0}, {"order": "spins opposed in none of the U–U pairs at 4.60 Å, none at 5.85 Å and all at 7.80 Å", "energy_meV_per_magnetic_atom": 1.2}, {"order": "spins opposed in none of the U–U pairs at 4.60 Å, half at 5.85 Å and none at 7.80 Å", "energy_meV_per_magnetic_atom": 4.1}, {"order": "spins opposed in none of the U–U pairs at 4.60 Å, half at 5.85 Å and all at 7.80 Å", "energy_meV_per_magnetic_atom": 4.8}, {"order": "spins opposed in all of the U–U pairs at 4.60 Å, all at 5.85 Å and half at 7.80 Å", "energy_meV_per_magnetic_atom": 17.5}]}, "structure": {"cell": {"a": 4.599, "b": 14.899, "c": 11.704}, "sites": [["Li", "4c", 0, 0.4727, 0.25], ["Ba", "4c", 0, 0.7506, 0.25], ["U", "4a", 0, 0, 0], ["Te", "4c", 0, 0.0759, 0.25], ["Te", "8f", 0, 0.3611, 0.0623]], "relaxed_in": "r²SCAN+rVV10", "starting_structure": "a calculated one from the Open Quantum Materials Database"}, "ground_state": {"method": "r²SCAN+rVV10", "program": "dft", "energy_above_hull_meV_per_atom": 0}, "notes_on_the_results": {"notes": ["By their coarse meshes of k-points, the list's energies can be several meV off.", "The magnetic order is undecided, since the lowest states are too close to rank with confidence. One of them has opposed spins and no net moment, and the values are for another.", "This is the lowest state found from ten collinear starts. The list's distances and energies, per U, are from rougher runs with fewer k-points, on the structure relaxed from parallel spins. With the full k-points, and relaxed only where that promised a gain, the best other state lies 0.5 meV per U higher. The list leaves out further states, from +23 up.", "It is a half-metal, with its gap in the minority spin. DFT can miss strong correlation in the 5f bands of uranium, so the real states at the Fermi level may be quite different.", "The ground state's bands, in r²SCAN+rVV10, touch or overlap only slightly, and that functional can close a real gap.", "Spin–orbit coupling takes the ground state's density of states at the Fermi level from 0.04 to 0.00 per eV per atom."]}}